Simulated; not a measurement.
{"formula": "K7SrY2B15O30", "space_group": "R32", "property": "Bader charges", "method": {"name": "r²SCAN, with Bader's analysis of the density", "program": "our DFT code", "known_error": "In our tests on over 100 crystals, our DFT code's and VASP's mean charges of an element differed by 0.01 e in the median, and by about 0.3 e at most, in perchlorates, where our DFT code's match a calculation with all the electrons."}, "notes": ["Sites are numbered by element in the order of the structure's list, and are given only where an element's atoms differ by 0.05 e or more.", "A Bader charge is not an oxidation state: in a salt it's usually smaller, and in an alloy it also counts how the atoms share the space.", "Our own script averages the atoms' charges, and gives any maximum of the density on a bond between two like atoms of a non-metal or metalloid to those atoms.", "The remaining notes are on the crystal's structure and ground state.", "The gap in r²SCAN is typically 20 to 30% too narrow, by our tests."], "values": {"mean_charges_e": {"K": 0.89, "Sr": 1.68, "Y": 2.33, "B": 2.41, "O": -1.63}, "charges_of_unlike_sites_e": {"O1": -1.64, "O2": -1.66, "O3": -1.64, "O4": -1.6, "O5": -1.59}, "mean_basin_volumes_Å3": {"K": 20.8, "Sr": 18.7, "Y": 12.8, "B": 1.6, "O": 17.4}}, "structure": {"cell": {"a": 13.114, "c": 15.404}, "sites": [["K", "3a", 0, 0, 0], ["K", "9d", 0.4875, 0, 0], ["K", "9e", 0.4641, 0, 0.5], ["Sr", "3b", 0, 0, 0.5], ["Y", "6c", 0, 0, 0.2735], ["B", "9d", 0.7473, 0, 0], ["B", "18f", 0.0799, 0.548, 0.2821], ["B", "18f", 0.0987, 0.871, 0.1326], ["O", "18f", 0.0035, 0.8148, 0.0776], ["O", "18f", 0.0062, 0.476, 0.2155], ["O", "18f", 0.0369, 0.5985, 0.3391], ["O", "18f", 0.0429, 0.1442, 0.6223], ["O", "18f", 0.0609, 0.1639, 0.1983]], "relaxed_in": "r²SCAN", "starting_structure": "a measured one from the Crystallography Open Database"}, "ground_state": {"method": "r²SCAN", "program": "our DFT code", "energy_above_hull_meV_per_atom": 1, "magnetic_order": "none"}, "notes_on_the_results": {"notes": ["The basins leave out 4% of the cell, where the density is under 0.001 electrons per bohr³."]}, "run_times": {"this_property": ["Our DFT code, r²SCAN single point with Bader charges (55 atoms, 54 k-points): 40 s on 16 vCPUs (AMD EPYC)."]}}